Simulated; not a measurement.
{"formula": "V12FeSn3", "space_group": "Pmmm", "property": "plasma frequency and Fermi velocity", "method": {"name": "r²SCAN", "program": "The DFT code and BoltzTraP2 26.3.1", "known_error": "In our tests on 28 metals, its plasma frequencies missed the measured ones by 13% in the median and were mostly too high, most of all in the magnets Fe and FeSn, at 1.7 and 2.6 times the measured."}, "notes": ["BoltzTraP2 interpolated the bands from 7410 irreducible k-points. The sums over the Fermi surface are at 300 K, without spin–orbit coupling. The plasma frequency is Drude's, unscreened. All electrons are taken to have one mean free path λ, which isn't calculated. Correlations that make electrons heavier are left out.", "These are the figures of the magnetic order that is given, and can change much with that order.", "The remaining notes are on the crystal's structure and ground state.", "r²SCAN puts the magnetic metals Cr, Fe and Co too low in energy beside many of their compounds, so one that has been made can seem unstable, most of all where that element is among its competing phases.", "r²SCAN can give a metal moments that are too large, or that the real one lacks, and can choose the wrong order."], "caution": "The crystal's structure or ground state is in some doubt; see the notes after the results.", "values": {"plasma_frequency_eV": 2.32, "rms_fermi_velocity_1e5_m_per_s": 1.72, "resistivity_times_mean_free_path_1e-16_ohm_m2": 17.6, "lowest_plasma_frequency_eV": 2.03, "highest_plasma_frequency_eV": 2.47, "resistivity_times_mean_free_path_along_best_axis_1e-16_ohm_m2": 15.9, "resistivity_times_mean_free_path_along_worst_axis_1e-16_ohm_m2": 21.6, "spin_polarisation_of_current_percent": -16}, "structure": {"cell": {"a": 4.879, "b": 4.862, "c": 9.743}, "sites": [["V", "2m", 0, 0.2641, 0], ["V", "2n", 0, 0.2454, 0.5], ["V", "2s", 0.5, 0, 0.113], ["V", "2s", 0.5, 0, 0.3688], ["V", "4x", 0.2614, 0.5, 0.2377], ["Fe", "1f", 0.5, 0.5, 0], ["Sn", "1h", 0.5, 0.5, 0.5], ["Sn", "2q", 0, 0, 0.2485]], "relaxed_in": "r²SCAN", "starting_structure": "a guess, made by putting other elements into a known structure and scaling its cell"}, "ground_state": {"method": "r²SCAN", "program": "dft", "energy_above_hull_meV_per_atom": 61, "magnetic_order": "ferrimagnetic", "kind_of_order_is_decided_in_this_method": false}, "notes_on_the_results": {"notes": ["The plasma frequency is 2.47 eV along a, 2.45 along b and 2.03 along c, with a root mean square of 2.32.", "The resistivity times λ is 15.9 × 10⁻¹⁶ Ω m² along b, 16.3 along a and 21.6 along c, with a harmonic mean of 17.6.", "The mean plasma frequency is 1.50 eV for the majority spin and 1.77 eV for the minority spin, which add in squares. In these sums the two spins have 0.40 and 0.60 states per eV and atom, with root-mean-square velocities of 1.76 and 1.70 × 10⁵ m/s. With one relaxation time, the current's spin polarisation is 16%, in favour of the minority spin.", "The remaining notes are on the crystal's structure and ground state.", "The magnetic order is undecided, since the lowest states are too close to rank with confidence."]}, "run_times": {"this_property": ["r²SCAN single point with band energies, 33 runs (16 atoms, 392 k-points, spin-polarised): from 28 s (bands at 69 k-points) to 3.3 min (bands at 320 k-points) on 16 vCPUs, summing to 49 min.", "BoltzTraP2, band interpolation and Boltzmann transport, 5 runs (16 atoms): from 9 s (25 bands, 69 irreducible k-points) to 85 s (26 bands, 2,744 irreducible k-points) on 4 vCPUs (AMD EPYC), summing to 2.3 min.", "BoltzTraP2, band interpolation and Boltzmann transport (16 atoms, 26 bands, 7,410 irreducible k-points): 3.2 min on 32 vCPUs (Intel Xeon).", "Together these used 15 vCPU-hours."]}}